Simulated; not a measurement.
{"formula": "Zr2TiNi2Pd2As4", "space_group": "Pm", "property": "relaxed structure and formation energy", "method": {"name": "r²SCAN", "program": "dft", "known_error": "On compounds other than oxides and halides in our tests, it missed measured formation enthalpies by 0.06 eV per atom and volumes by 1.6% on average. Its competing phases and elements may have used any of our builds. Put on one zero, their energies agreed within 0.13 meV per atom in nine of ten, but about one magnetic run in fifty ended in another state."}, "notes": ["A learned potential took the relaxation's first steps, and DFT finished it. No distortion of lower symmetry was looked for, except any that an order of spins or orbitals brings, so the crystal may be unstable against one.", "The hull is built from a list of measured and predicted phases of these elements, in the same method. Most of those were relaxed by a learned potential and then loosely by DFT, which in a few left the potential's cell as it was.", "In our tests the cohesive energies of 22 transition metals missed by 0.4 eV per atom on average, and a compound carries its elements' errors in proportion.", "The states at the Fermi level are averaged over about 0.1 eV.", "A label such as Zr1 counts that element's sites, in the structure's order.", "The formation energy is relative to ω-Zr (lower in r²SCAN than its usual form), ω-Ti (lower in r²SCAN than its usual form), ferromagnetic fcc Ni, fcc Pd (ferromagnetic in r²SCAN, unlike the real metal; the moments lower that metal by about 10 meV per Pd atom) and black As (not its usual form).", "Our list of phases has no other structure of this formula, so none was compared."], "structure": {"cell": {"a": 6.414, "b": 3.827, "c": 7.469, "beta": 90.97}, "sites": [["Zr", "1a", 0, 0, 0], ["Zr", "1b", 0.4458, 0.5, 0.4978], ["Ti", "1a", 0.5055, 0, 0.8626], ["Ni", "1a", 0.1176, 0, 0.6313], ["Ni", "1b", 0.8339, 0.5, 0.7361], ["Pd", "1a", 0.6082, 0, 0.2481], ["Pd", "1b", 0.3195, 0.5, 0.1229], ["As", "1a", 0.1846, 0, 0.3239], ["As", "1a", 0.7439, 0, 0.573], ["As", "1b", 0.2131, 0.5, 0.7965], ["As", "1b", 0.7131, 0.5, 0.0383]], "relaxed_in": "r²SCAN", "before_relaxation": {"source": "a calculated one from the Open Quantum Materials Database", "space_group": "Pm", "cell": {"a": 6.418, "b": 3.849, "c": 7.526, "beta": 90.9}, "sites": [["Zr", "1a", 0, 0, 0], ["Zr", "1b", 0.4459, 0.5, 0.5021], ["Ti", "1a", 0.5068, 0, 0.8647], ["Ni", "1a", 0.12, 0, 0.6321], ["Ni", "1b", 0.8331, 0.5, 0.7385], ["Pd", "1a", 0.6129, 0, 0.2512], ["Pd", "1b", 0.3202, 0.5, 0.1283], ["As", "1a", 0.1812, 0, 0.3246], ["As", "1a", 0.7451, 0, 0.5742], ["As", "1b", 0.215, 0.5, 0.8014], ["As", "1b", 0.7129, 0.5, 0.0426]]}}, "values": {"formation_energy_eV_per_atom": -0.838, "energy_above_hull_meV_per_atom": 32, "cohesive_energy_eV_per_atom": 4.93, "band_gap_eV": 0.0, "states_at_fermi_level_per_eV_per_atom": 0.16, "unenhanced_sommerfeld_coefficient_mJ_per_K2_per_mol_of_atoms": 0.39, "density_g_per_cm3": 7.79, "volume_Å3_per_atom": 16.66, "magnetic_order": "none", "dimensions_of_bonding": 3, "is_polar": true, "nearest_neighbours_Å": {"Ni–As": 2.34, "Pd–As": 2.52, "Ti–As": 2.66, "Zr–As": 2.67}, "neighbours": {"Zr1": "5 As (2 at 2.67, 1 at 2.68 and 2 at 2.81 Å), 3 Ni (1 at 2.87 and 2 at 2.93 Å), 3 Pd (2 at 2.94 and 1 at 3.15 Å) and 2 Ti at 3.32 and 3.42 Å [1 more As at 3.56 Å]", "Zr2": "5 As (1 at 2.70, 2 at 2.76 and 2 at 2.84 Å), 3 Pd (2 at 2.88 and 1 at 2.90 Å), 3 Ni (2 at 3.03 and 1 at 3.04 Å) and 2 Ti at 3.35 Å", "Ti": "5 As (2 at 2.66, 1 at 2.67 and 2 at 2.72 Å), 3 Pd (1 at 2.94 and 2 at 2.99 Å), 3 Ni (1 at 3.00 and 2 at 3.01 Å) and 4 Zr (1 at 3.32, 2 at 3.35 and 1 at 3.42 Å)", "Ni1": "4 As (1 at 2.34, 2 at 2.35 and 1 at 2.43 Å), 2 Ni at 2.76 Å, 3 Zr (1 at 2.87 and 2 at 3.03 Å) and 1 Ti at 3.00 Å [NiAs₄ tetrahedron, angles 91 to 118°]", "Ni2": "4 As (2 at 2.34, 1 at 2.40 and 1 at 2.47 Å), 2 Ni at 2.76 Å, 3 Zr (2 at 2.93 and 1 at 3.04 Å) and 2 Ti at 3.01 Å [NiAs₄ tetrahedron, angles 99 to 114°]", "Pd1": "4 As (1 at 2.56, 2 at 2.57 and 1 at 2.78 Å), 2 Pd at 2.81 Å, 3 Zr (2 at 2.88 and 1 at 3.15 Å) and 1 Ti at 2.94 Å [PdAs₄ tetrahedron, angles 96 to 119°]", "Pd2": "4 As (1 at 2.52, 2 at 2.59 and 1 at 2.61 Å), 2 Pd at 2.81 Å, 3 Zr (1 at 2.90 and 2 at 2.94 Å) and 2 Ti at 2.99 Å [PdAs₄ tetrahedron, angles 91 to 118°]", "As1": "1 Ni at 2.34 Å, 3 Pd (2 at 2.59 and 1 at 2.78 Å) and 3 Zr (1 at 2.68 and 2 at 2.84 Å)", "As2": "3 Ni (2 at 2.34 and 1 at 2.43 Å), 1 Pd at 2.56 Å, 1 Ti at 2.67 Å and 2 Zr at 2.76 Å", "As3": "3 Ni (2 at 2.35 and 1 at 2.47 Å), 1 Pd at 2.52 Å, 3 Zr (1 at 2.70 and 2 at 2.81 Å) and 2 Ti at 2.72 Å", "As4": "1 Ni at 2.40 Å, 3 Pd (2 at 2.57 and 1 at 2.61 Å), 2 Ti at 2.66 Å and 2 Zr at 2.67 Å"}, "shortest_distances_of_other_pairs_Å": {"Zr–Zr": 3.83, "Ti–Ti": 3.83}, "lowest_mixture_of_other_formulas": [{"formula": "Zr3Pd4As4", "space_group": "Pm", "share_of_atoms": 0.485, "formation_energy_eV_per_atom": -0.934, "structure_is_from": "OQMD"}, {"formula": "Ti3Ni4As4", "space_group": "Pm", "share_of_atoms": 0.333, "formation_energy_eV_per_atom": -0.76, "structure_is_from": "OQMD"}, {"formula": "Zr2Ni3As3", "space_group": "Pnma", "share_of_atoms": 0.147, "formation_energy_eV_per_atom": -0.861, "structure_is_from": "OQMD"}, {"formula": "Zr2NiAs2", "space_group": "P6_3/mmc", "share_of_atoms": 0.028, "formation_energy_eV_per_atom": -1.142, "structure_is_from": "the Materials Project"}, {"formula": "ZrPd3", "space_group": "P6_3/mmc", "share_of_atoms": 0.007, "formation_energy_eV_per_atom": -0.847, "structure_is_from": "the Materials Project"}], "energy_above_that_mixture_meV_per_atom": 32}, "notes_on_the_results": {"notes": ["Through its 5 As, Zr1 shares edges with 2 Zr, 2 Ti, 3 Ni and 3 Pd, and corners with 4 Zr (Zr–As–Zr 131 to 137°), 4 Ti, 3 Ni and 5 Pd. Through its 5 As, Zr2 shares edges with 2 Zr, 2 Ti, 3 Ni and 3 Pd, and corners with 4 Zr (Zr–As–Zr 131 to 137°), 5 Ni and 3 Pd. Through its 5 As, Ti shares edges with 4 Zr, 2 Ti, 3 Ni and 3 Pd, and corners with 4 Zr, 5 Ni and 3 Pd. Through its 4 As, Ni1 shares edges with 3 Zr, 1 Ti and 2 Ni, and corners with 5 Zr, 3 Ti, 2 Ni (Ni–As–Ni 109°) and 6 Pd. Through its 4 As, Ni2 shares edges with 3 Zr, 2 Ti and 2 Ni, and corners with 3 Zr, 2 Ti, 2 Ni (Ni–As–Ni 110°) and 6 Pd. Through its 4 As, Pd1 shares edges with 3 Zr, 1 Ti and 2 Pd, and corners with 3 Zr, 3 Ti, 6 Ni and 2 Pd (Pd–As–Pd 96°). Through its 4 As, Pd2 shares edges with 3 Zr, 2 Ti and 2 Pd, and corners with 5 Zr, 6 Ni and 2 Pd (Pd–As–Pd 95°).", "No lower state came from starting with parallel or opposed spins.", "It has no gap, as the valence and conduction bands overlap, by at least 0.44 eV."]}, "run_times": {"relaxation_and_ground_state": ["The learned potential PET-OMat, first guess at the structure, which DFT may not use (11 atoms): 15 s on 4 vCPUs (AMD EPYC).", "r²SCAN single point, 4 runs (11 atoms): from 36 s (54 k-points, spin-polarised) to 43 s (180 k-points, light settings) on 4 vCPUs (Intel Xeon), summing to 2.7 min.", "r²SCAN single point, 8 runs: from 9 s (11 atoms, 192 k-points, spin-polarised, light settings) to 67 s (22 atoms, 96 k-points, spin-polarised, light settings) on 16 vCPUs, summing to 5.2 min.", "r²SCAN relaxation (11 atoms, 210 k-points, 6 steps): 22 s on 16 vCPUs (AMD EPYC).", "r²SCAN single point with band energies, 3 runs (11 atoms, 240 k-points): from 17 s (bands at 40 k-points) to 2.0 min (bands at 1,108 k-points) on 16 vCPUs (Intel Xeon), summing to 3.1 min.", "Together these used 2.5 vCPU-hours."]}}